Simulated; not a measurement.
{"formula": "KLiCuBr4", "space_group": "P-1", "property": "magnetic ground state among collinear orders", "method": {"name": "r²SCAN+rVV10", "program": "dft", "known_error": "On insulators without a U in our tests, it told rightly whether a magnet has a net moment or is an antiferromagnet in 124 of 135, missed measured ordered moments by 0.4 μB on average, and gave an order to 9 of 22 that really have none. Its competing phases and elements may have used any of our builds. Put on one zero, their energies agreed within 0.13 meV per atom in nine of ten, but about one magnetic run in fifty ended in another state."}, "notes": ["The moments are spins alone, and a site's is that within a sphere whose radius is about 0.4 of its atom's shortest bond.", "A label such as Br1 counts that element's sites, in the structure's order.", "Without a U, the gap in r²SCAN+rVV10 of a compound with moments on an open d shell can be several times too narrow."], "caution": "Some of these results are doubtful; see the notes after them.", "values": {"magnetic_order": "antiferromagnetic", "kind_of_order_is_decided_in_this_method": true, "net_moment_μB_per_formula_unit": 0.0, "site_moments_μB": {"Cu": [0.49, -0.49], "Br1": [0.08, -0.08], "Br2": [0.08, -0.08], "Br3": [0.08, -0.08], "Br4": [0.07, -0.07]}, "list_of_orders": [{"order": "spins opposed in none of the Cu–Cu pairs at 4.99 Å, all at 5.13 Å, none at 5.57 Å and none at 6.38 Å", "energy_meV_per_magnetic_atom": -3.3}, {"order": "the ground state's order (spins opposed in none of the Cu–Cu pairs at 4.99 Å, none at 5.13 Å, none at 5.57 Å and all at 6.38 Å)", "energy_meV_per_magnetic_atom": -3.2}, {"order": "spins opposed in all of the Cu–Cu pairs at 4.99 Å, none at 5.13 Å, none at 5.57 Å and all at 6.38 Å", "energy_meV_per_magnetic_atom": -3.1}, {"order": "spins opposed in all of the Cu–Cu pairs at 4.99 Å, all at 5.13 Å, all at 5.57 Å and all at 6.38 Å", "energy_meV_per_magnetic_atom": -2.7}, {"order": "parallel spins", "energy_meV_per_magnetic_atom": 0}]}, "structure": {"cell": {"a": 6.734, "b": 8.111, "c": 8.396, "alpha": 112.15, "beta": 106.22, "gamma": 90.32}, "sites": [["K", "2i", 0.2292, 0.2226, 0.353], ["Li", "2i", 0.2341, 0.3453, 0.8636], ["Cu", "2i", 0.3127, 0.7122, 0.251], ["Br", "2i", 0.0469, 0.8082, 0.064], ["Br", "2i", 0.0888, 0.6254, 0.3882], ["Br", "2i", 0.4051, 0.0788, 0.7039], ["Br", "2i", 0.4953, 0.5438, 0.7914]], "relaxed_in": "r²SCAN+rVV10", "starting_structure": "a calculated one from the Alexandria database"}, "ground_state": {"method": "r²SCAN+rVV10", "program": "dft", "energy_above_hull_meV_per_atom": 51}, "notes_on_the_results": {"notes": ["By their coarse meshes of k-points, the list's energies can be several meV off.", "The crystal's relaxation began in space group P2_1/m with 14 atoms in the primitive cell, and didn't keep that symmetry.", "Spins are parallel out to 5.57 Å, and opposed in all of the Cu–Cu pairs at 6.38 Å and in none at 6.73 Å. The spins form alternating (0 1 −1) layers, 6.8 Å apart.", "This is the lowest state found from 31 collinear starts. The list's distances and energies, per Cu, are from rougher runs with fewer k-points, on one structure close to the final one. With the two compared states relaxed and with the full k-points, this state lies 3.2 meV per Cu below parallel spins. The order that is lowest in the list has no final run to set against this one, so the pattern of the opposed spins is in doubt. The list leaves out further states, from −2.4 up.", "Parallel spins gain 167 meV per Cu by a distortion that changes the crystal's symmetry, to which an opposed order led, and the comparison allows for that."]}}